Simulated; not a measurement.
{"title": "SnH₃* + H* → SnH₂* + H₂(g), at neighbouring atoms of two dimers in one row (Si–SnH₃ and Si–H) on otherwise H-covered Si(001)-2×1", "sort": "elimination from an adsorbed fragment", "process": "epitaxy on Si from the vapour, or its doping, pretreatment or contamination", "equation": "SnH₃* + H* → SnH₂* + H₂(g)", "surface": "H-covered Si(001)-2×1: rows of dimers, eight to a cell. Each dangling bond bears H, except at the reacting site. The site is neighbouring atoms of two dimers in one row (Si and Si), of which the first bears SnH₃ and the second H. In the equation, * marks a group on the surface.", "series": [{"series": "elimination from an adsorbed fragment, as the reaction changes (crystal: Si; face: (001)-2×1; cover of the other sites: H; site: neighbouring atoms of two dimers in one row)", "what_changes": "the reaction", "here": "SnH₃* + H* → SnH₂* + H₂(g), at neighbouring atoms of two dimers in one row (Si–SnH₃ and Si–H)"}, {"series": "elimination from an adsorbed fragment, as the site changes (reaction: SnH₃* + H* → SnH₂* + H₂(g); crystal: Si; face: (001)-2×1; cover of the other sites: H)", "what_changes": "the site", "here": "at neighbouring atoms of two dimers in one row (Si–SnH₃ and Si–H)"}, {"series": "elimination from an adsorbed fragment, as the crystal changes (reaction: SnH₃* + H* → SnH₂* + H₂(g); face: (001)-2×1; cover of the other sites: H; site: neighbouring atoms of two dimers in one row)", "what_changes": "the crystal", "here": "Si, at neighbouring atoms of two dimers in one row (Si–SnH₃ and Si–H)"}, {"series": "elimination from an adsorbed fragment, as the site's atoms change (reaction: SnH₃* + H* → SnH₂* + H₂(g); crystal: Si; face: (001)-2×1; cover of the other sites: H; site: neighbouring atoms of two dimers in one row)", "what_changes": "the site's atoms", "here": "at neighbouring atoms of two dimers in one row (Si–SnH₃ and Si–H)"}], "method": {"slab": "The slab has 7 atomic layers, and was built at the bulk's r²SCAN+rVV10 lattice constants. Its lowest two layers are held, as is the underside's ending of H. The top's reconstruction and cover were chosen, and weren't tested against others. For this record DFT relaxed all but the 64 held atoms of the slab's 163 (SnSi₁₁₂H₅₀), in a periodic cell of 15.37 by 15.37 Å at 90° (2.36 nm²) that is 25 Å high. Any DFT that went into making the slab beforehand, as for its lattice constants, was done in our DFT code, another plane-wave PAW code.", "dft": "Plane-wave PAW DFT in VASP 6.6.1, with a cutoff of 500 eV, the single k-point (0.25, 0.25), Gaussian smearing of 0.02 eV and a dipole correction. Each gas is one molecule in a box, at the same cutoff. The PAW datasets are VASP's H_GW, Si and Sn_d, whose projectors are applied in real space on slabs. Structures were converged on r²SCAN+rVV10's own forces, to 0.03 eV/Å unless a doubt says otherwise, by our optimiser, in which a learned potential only chooses the next point. Each energy is then a single point from a fresh start, with its total moment held at a whole number. Where a closed shell on a slab had orbitals that polarise easily, or a narrow gap, a start with opposed moments was tried too, and a triplet if that won, if the gap was narrow or, in r²SCAN+rVV10, if one atom had filled and empty levels close together. A molecule with a small gap was tried at other total moments. Other methods began from r²SCAN+rVV10's moments, and on a slab kept an open shell's total. The lowest state is given, and that search can miss a lower one. The values in HSE06-D3(BJ), rev-vdW-DF2 and RPBE are such single points on r²SCAN+rVV10's structures, and not those methods' own minima or saddles. RPBE has no dispersion term, so can put a state that dispersion binds, as it does a large adsorbed molecule, far too high. The values on a finer k-mesh are single points on the same structures. Short launches in RPBE start each run, seed its spins, and print the charges of r²SCAN+rVV10's orbitals, which they then hold still. Their energies and forces, of which VASP can warn, aren't used.", "search": "Paths were searched with the potential PET-MAD (PET-MAD-S 1.6, learned from r²SCAN without spin), with D3(BJ) added. From 6 choices of reacting atoms it relaxed 97 poses with the bonds half made, tried to climb from 7 of them to saddles, and drove the bonds from 10 other starts, and found 11 paths, repeats included. The choices were of these sorts: the group's H leaves with the other site's H; the group's H leaves with the other site's H, and its Sn atom bonds to that site. A path, or another reaction altogether, may exist.", "zero_point_terms": "They are harmonic, from the vibrations of 11 atoms at and around the reacting bonds, with all the others held. Each is for r²SCAN+rVV10's own states, and needn't suit a method whose value is between others. DFT's are from central differences of 0.03 Å, which soften the turning of an X–H, so that a free H₂'s or HF's reads up to about 200i cm⁻¹. "}, "known_errors": ["This sort of step hasn't been checked against measurements. Where 17 of our saddles' energies from the gas were set against experiments, mostly for small molecules on silicon and metals, r²SCAN+rVV10 was off by 0.38 eV on average (70% of their mean size), and too low in 16. On the same structures the error was 0.30 eV (55%) in rev-vdW-DF2, 0.28 eV (51%) in RPBE. These checks, and any counts of repeated searches, are from calculations in our DFT code, another code. On our DFT code's structures for 81 cases, VASP's barriers and energies differed from that code's by a mean 0.016 eV in r²SCAN+rVV10 (1.4% of their mean size), by 0.009 eV or less in HSE06-D3(BJ) and RPBE (under 1%), and by 0.031 eV in rev-vdW-DF2 (3%). In the 38 quickest of 64 cases that were repeated whole, r²SCAN+rVV10's values differed by a median 0.013 eV (1%). But three of those searches ended with another path or site, and had values up to fourfold, or 1.5 eV, apart.", "In 94 random steps of this kind, a second search with two to four times the tries found a path more than 0.1 eV lower, or one with no barrier, in 6, where barriers averaged 1.0 eV. Six slower ones hadn't ended, and neither search can find a mechanism that wasn't among its routes.", "In our DFT code, a finer k-mesh moved barriers and reaction energies by under 0.01 eV on average (under 1%), and by 0.17 eV at most.", "Energies are electronic ones, extrapolated to no smearing, with no zero-point, thermal or entropy terms and no spin–orbit coupling. They hold for this slab and coverage, and the slab's size wasn't varied for this case."], "reacting_bonds": {"where_the_product's_search_began": "the group's H leaves with the other site's H, and its Sn atom bonds to that site", "bonds_to_form": ["H163–H159", "Sn160–Si15"], "bonds_to_break": ["Sn160–H163", "Si15–H159"]}, "outcome": "No path for this step was found, so the barrier is unknown. One search ended thus: “The search hadn't ended after 79 DFT calculations.” The product is the lowest that a separate search with the potential found, relaxed by DFT.", "values": [{"quantity": "barrier", "definition": "No path was found.", "eV": null}, {"quantity": "reaction energy", "definition": "The energy of the products apart less that of the surface before the step. It's negative where the step releases energy.", "eV": {"r²SCAN+rVV10": 0.74, "HSE06-D3(BJ)": 0.77, "rev-vdW-DF2": 0.6, "RPBE": 0.57, "r²SCAN+rVV10 on a finer k-mesh": 0.74}, "agreement": "The slab's 3 methods with dispersion agree on the sign, and span 0.17 eV, or 23% of r²SCAN+rVV10's value. RPBE, without dispersion, has the same sign as r²SCAN+rVV10.", "zero_point_term_to_add_eV": {"r²SCAN+rVV10": -0.12}}], "notes": ["HSE06-D3(BJ)'s exact exchange is on VASP's coarser grid (PRECFOCK = Fast). "], "states": {"about": "All of these are r²SCAN+rVV10's, unless a key names another method. An atom's number is its place in the cell, and a bonded neighbour is any atom within about 1.3 times the sum of the covalent radii, which at a saddle can be a mere contact. Energies count from the surface before the step, with any arriving gas far away. Stiff vibrations are the harmonic ones above 1300 cm⁻¹, of the atoms around the reacting bonds alone. A slab's gap and edges are those of the whole thin slab at its k-points, surface states and underside included, so they aren't the material's own. Those points omit Γ, so they can overstate even the slab's gap, and serve only to compare states. Where a molecule has no bound empty level, its LUMO is a state of its box. The dipole is the whole cell's, and is positive where its positive end is on top. Bader's charges are left out where their basins were doubtful, and on a slab with covalent bonds between like atoms, where their signs can mislead. Hirshfeld's are on another scale, and are usually several times smaller. ", "in_order": [{"state": "the surface before the step", "is": "a minimum", "energy_eV": 0.0, "lengths_Å": {"H163–H159": 3.13, "Sn160–Si15": 4.62, "Sn160–H163": 1.71, "Si15–H159": 1.49}, "stiff_vibrations_per_cm": [1900, 1908, 1913, 2153, 2159], "bonded_neighbours_Å": {"Si15": "H159 1.49, Si27 2.35, Si31 2.36, Si16 2.41", "H159": "Si15 1.49", "Sn160": "H161 1.71, H163 1.71, H162 1.71, Si11 2.57", "H163": "Sn160 1.71"}, "hirshfeld_charges_e": {"Si15": 0.07, "H159": -0.07, "Sn160": 0.28, "H163": -0.09}, "gap_eV": {"r²SCAN+rVV10": 1.98, "HSE06-D3(BJ)": 2.41}, "band_edges_from_the_vacuum_eV": {"r²SCAN+rVV10": {"highest_filled": -5.41, "lowest_empty": -3.43}, "HSE06-D3(BJ)": {"highest_filled": -5.65, "lowest_empty": -3.24}}, "dipole_e_Å": 0.18}, {"state": "the surface after the step", "is": "a minimum", "lengths_Å": {"Sn160–Si15": 2.65}, "stiff_vibrations_per_cm": [1844, 1867, 2152], "bonded_neighbours_Å": {"Si15": "Si27 2.35, Si31 2.39, Si16 2.41, Sn160 2.65", "Sn160": "H162 1.72, H161 1.72, Si11 2.65, Si15 2.65"}, "hirshfeld_charges_e": {"Si15": -0.02, "Sn160": 0.25}, "gap_eV": {"r²SCAN+rVV10": 1.96, "HSE06-D3(BJ)": 2.39}, "band_edges_from_the_vacuum_eV": {"r²SCAN+rVV10": {"highest_filled": -5.33, "lowest_empty": -3.37}, "HSE06-D3(BJ)": {"highest_filled": -5.57, "lowest_empty": -3.18}}, "dipole_e_Å": 0.25}, {"state": "the leaving gas", "is": "a molecule of H₂", "lengths_Å": {"H163–H159": 0.74}, "stiff_vibrations_per_cm": [4377], "bonded_neighbours_Å": {"H159": "H163 0.74", "H163": "H159 0.74"}, "hirshfeld_charges_e": {"H159": 0.0, "H163": 0.0}, "homo_lumo_gap_eV": {"r²SCAN+rVV10": 10.87, "HSE06-D3(BJ)": 11.46}}]}, "structures": {"about": "Positions in Å of the reacting groups and the atoms that hold them, with the vacuum along +z. The slab is periodic in its plane, so two bonded atoms may be printed a cell apart. The minima and saddles are r²SCAN+rVV10's.", "the surface before the step": "Si11 8.42 7.68 14.98; Si15 8.40 11.53 14.98; Si16 10.81 11.53 14.98; Si27 7.80 9.61 13.76; Si31 7.80 13.45 13.76; H159 7.86 11.53 16.37; Sn160 7.66 7.68 17.43; H161 5.95 7.72 17.56; H162 8.23 6.28 18.24; H163 8.30 9.05 18.24", "the surface after the step": "Si11 8.39 7.84 14.97; Si15 8.39 11.38 14.97; Si16 10.80 11.49 14.96; Si27 7.87 9.61 13.51; Si31 7.77 13.40 13.86; Sn160 7.59 9.61 16.78; H161 5.87 9.61 16.86; H162 8.20 9.61 18.39"}, "run_times": ["relaxations with the learned potential PET-MAD and D3(BJ) (163 atoms): 47 s on 8 vCPUs (AMD EPYC).", "search for the step's paths with the learned potential PET-MAD and D3(BJ) (163 atoms): 5,985 s on 16 vCPUs (AMD EPYC).", "r²SCAN+rVV10 relaxation in VASP, with the learned potential PET-MAD choosing the steps, 2 runs (161 to 163 atoms): 1,157 to 1,288 s each on 32 vCPUs (Intel Xeon).", "r²SCAN+rVV10 single point in VASP, after a rough start in RPBE, 5 runs (161 to 163 atoms): 473 to 3,674 s each on 32 vCPUs (AMD EPYC, Intel Xeon).", "r²SCAN+rVV10 search for saddles and their ends in VASP, with the learned potential PET-MAD choosing the steps (163 atoms): 87,489 s on 32 vCPUs (AMD EPYC).", "search for the lowest product with the learned potential PET-MAD and D3(BJ) (163 atoms): 233 s on 16 vCPUs (Intel Xeon).", "r²SCAN+rVV10 relaxation of a molecule in VASP, with the learned potential PET-MAD choosing the steps (2 atoms): 97 s on 8 vCPUs (AMD EPYC).", "r²SCAN+rVV10 single point of a molecule in VASP, after a rough start in RPBE, 2 runs (2 atoms): 55 to 112 s each on 8 vCPUs (AMD EPYC).", "rev-vdW-DF2 single point of a molecule in VASP, after a rough start in RPBE (2 atoms): 50 s on 8 vCPUs (AMD EPYC).", "RPBE single point of a molecule in VASP, after a rough start in RPBE (2 atoms): 27 s on 8 vCPUs (AMD EPYC).", "HSE06-D3(BJ) single point of a molecule in VASP, after a rough start in RPBE (2 atoms): 23 s on 8 vCPUs (AMD EPYC).", "rev-vdW-DF2 single point in VASP, after a rough start in RPBE, 2 runs (161 to 163 atoms): 523 to 579 s each on 16 vCPUs (AMD EPYC).", "RPBE single point in VASP, after a rough start in RPBE, 2 runs (161 to 163 atoms): 307 to 399 s each on 16 vCPUs (Intel Xeon).", "HSE06-D3(BJ) single point in VASP, after a rough start in RPBE, 2 runs (161 to 163 atoms): 1,402 to 3,615 s each on 32 vCPUs (Intel Xeon).", "r²SCAN+rVV10 force constants by finite differences in VASP, 2 runs (161 to 163 atoms): 6,386 to 10,434 s each on 32 vCPUs (AMD EPYC, Intel Xeon).", "r²SCAN+rVV10 force constants by finite differences in VASP (2 atoms): 262 s on 8 vCPUs (AMD EPYC)."]}